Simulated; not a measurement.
{"conductor": "Ir (fcc)", "boundary": "Σ77 (8-23)[11-2] symmetric tilt boundary", "disorientation_deg": 48.5, "series": ["The resistance of grain boundaries in Ir (fcc): symmetric tilt about [11-2]", "The resistance of the Σ77 (8-23)[11-2] symmetric tilt boundary in cubic conductors"], "method": "Landauer transmission at zero bias between two semi-infinite perfect crystals, from plane-wave PAW DFT in our DFT code, in r²SCAN, PBEsol, LAK (the meta-GGA of Lebeda, Aschebrock and Kümmel) and PBEsol+SOC (with spin–orbit coupling), all on one structure. The junction's potential comes from a slab of 244 atoms, with about 15 Å or more of each crystal, k-points that span 38 Å or more, a Gaussian smearing of 0.1 eV and no search for lower electronic states. In r²SCAN, PBEsol and PBEsol+SOC the program then solved that slab again with Fermi–Dirac occupations at 300 K, on k-points that it chose for an error of 1% in the resistance (108 inequivalent ones in r²SCAN, where the table of runs counts the first run's). Each crystal's potential comes from a bulk run of its own. The plane waves fade out smoothly around 570 eV in r²SCAN, 330 eV in PBEsol, 570 eV in LAK and 330 eV in PBEsol+SOC. The conductance per area, G, is averaged over the electrons' energies at 300 K, with the atoms at rest, and is summed over 198 inequivalent k-points in r²SCAN, which the program refined. With G₁ and G₂ the perfect crystals' ballistic conductances, the specific resistance is 1/G − (1/G₁ + 1/G₂)/2, a formula that takes the arriving electrons' directions to be randomised. 1 fΩ m² is 10⁻¹⁵ Ω m². In LAK we left out the program's second self-consistent run, at 300 K and on refined k-points.", "structure_found_by": "The clean boundary is flat, ordered and at 0 K. 3,058 trials on interatomic potentials, ranked by the learned potential PET-MAD, proposed its forms. r²SCAN relaxed the best in a periodic bicrystal, whose boundaries are about 12 Å apart, and this is the lowest that ended soundly, or the simplest that ties with it. It was then set between two perfect crystals at r²SCAN's lattice, which were held at the offset of that bicrystal's grains, and r²SCAN relaxed the 24 Å between them again, in a slab with about 7 Å or more of each.", "tests": "On 15 ordered grain boundaries in 11 conductors, 25 Å of each crystal in the slab changed the resistance by at most 0.5%. Relaxing a region about 10 Å thicker around each of those boundaries changed its resistance by at most 2%. As a second code, SIESTA with TBtrans repeated 200 of our smaller ordered boundaries in PBEsol, on the same structures and by the same formula. Of those, 95 had a guest, and 183 were drawn at random. It gave no result on 2 more. Our DFT code's whole resistance differed from SIESTA's by a median 1.3%, and by at most 20%.", "lab_check": "This method missed its lab check. As a share of what measured polycrystals show for each boundary crossed, which is itself uncertain by up to twofold, the median resistance of clean coincidence boundaries was about 90% in Al, 20% in Cu and 20% in Ni. Against less certain measurements it was about 50% in Au and 80% in Mo. Aluminium's coherent twin resisted 9 times as much as in its one measurement, in each of two programs. Earlier studies by this method missed too, as real boundaries in bulk metals resisted more than the calculated ones.", "doubts": ["Some of these results are doubtful; see the notes after them."], "results": {"r²SCAN": {"specific_resistance_fOhm_m2": 0.433, "conductance_per_fOhm_m2": 1.082, "perfect_crystal's_ballistic_conductance_per_fOhm_m2": 2.04, "percent_of_channels_reflected": 46.9, "program's_estimate_of_the_k_sum's_error_in_the_conductance_percent": 0.9}, "PBEsol": {"specific_resistance_fOhm_m2": 0.424, "conductance_per_fOhm_m2": 1.097, "perfect_crystal's_ballistic_conductance_per_fOhm_m2": 2.05, "percent_of_channels_reflected": 46.5, "program's_estimate_of_the_k_sum's_error_in_the_conductance_percent": 0.8}, "LAK": {"specific_resistance_fOhm_m2": 0.455, "conductance_per_fOhm_m2": 1.049, "perfect_crystal's_ballistic_conductance_per_fOhm_m2": 2.01, "percent_of_channels_reflected": 47.7, "program's_estimate_of_the_k_sum's_error_in_the_conductance_percent": 0.9}, "PBEsol+SOC": {"specific_resistance_fOhm_m2": 0.472, "conductance_per_fOhm_m2": 1.013, "perfect_crystal's_ballistic_conductance_per_fOhm_m2": 1.94, "percent_of_channels_reflected": 47.9, "program's_estimate_of_the_k_sum's_error_in_the_conductance_percent": 0.8}}, "range_across_methods_as_percent_of_their_mean": 10.8, "resistivity_that_one_such_boundary_across_a_line_every_10_nm_would_add_uOhm_cm": {"r²SCAN": 4.33, "PBEsol": 4.24, "LAK": 4.55, "PBEsol+SOC": 4.72}, "copper_calculated_likewise": {"boundary": "Σ77 (8-23)[11-2] symmetric tilt boundary", "specific_resistance_fOhm_m2": {"r²SCAN": 0.144, "PBEsol": 0.142, "LAK": 0.149}, "this_boundary's_over_that": {"r²SCAN": 3.0, "PBEsol": 3.0, "LAK": 3.1}}, "the_boundary": {"about": "In r²SCAN, for the clean boundary in the periodic bicrystal. A bond joins atoms within 3.28 Å. An atom is disturbed if its neighbours lie, as a root mean square, over a tenth of the shortest bond from their places in either grain.", "lattice_constants_A": [3.845, 3.845, 3.845], "energy_J_m2": 1.744, "excess_volume_A3_per_A2": 0.34, "repeat's_area_A2": 64.9, "the_boundary's_plane_is": "no mirror or glide plane", "disturbed_atoms_per_nm2": 29.3, "net_bonds_missing_per_nm2": 18.5, "shortest_distances_A": {"bicrystal": {"Ir–Ir": 2.45}, "bulk": {"Ir–Ir": 2.72}}}, "its_electrons": {"method": "r²SCAN", "percent_reflected_at_0.15_eV_below_the_Fermi_level_at_it_and_0.15_eV_above": [47, 47, 46], "least_and_most_Bader_charge_e": {"between_the_crystals": {"Ir": [-0.05, 0.03]}, "in_the_lower_crystal": {"Ir": 0.0}}}, "structure": {"repeat_in_the_plane_A": [[4.7091, 0.0, 0.0], [-1.5697, 13.7741, 0.0]], "lower_crystal": {"fills_the_heights_below_A": 0.157, "vectors_A": [[-4.7091, 0.0, 0.0], [1.5697, -13.7741, 0.0], [-0.7849, 2.5938, 0.2191]], "atoms_A": [["Ir", 3.518, 3.921, 6.182]]}, "atoms_between_A": [["Ir", 2.736, 2.751, 0.266], ["Ir", 1.95, 5.347, 0.493], ["Ir", 1.163, 7.944, 0.712], ["Ir", 0.377, 10.54, 0.93], ["Ir", -0.408, 13.133, 1.14], ["Ir", 0.38, 1.946, 1.36], ["Ir", -0.404, 4.539, 1.581], ["Ir", 3.517, 7.14, 1.801], ["Ir", 2.727, 9.736, 2.024], ["Ir", 1.944, 12.331, 2.238], ["Ir", 2.732, 1.14, 2.456], ["Ir", 1.949, 3.726, 2.679], ["Ir", 1.164, 6.332, 2.899], ["Ir", 0.371, 8.937, 3.118], ["Ir", -0.412, 11.529, 3.337], ["Ir", 0.377, 0.33, 3.559], ["Ir", 4.305, 2.911, 3.775], ["Ir", 3.521, 5.522, 3.987], ["Ir", 2.726, 8.139, 4.213], ["Ir", 1.94, 10.738, 4.43], ["Ir", 1.158, 13.311, 4.658], ["Ir", 1.944, 2.099, 4.885], ["Ir", 1.167, 4.705, 5.067], ["Ir", 0.375, 7.33, 5.293], ["Ir", -0.413, 9.941, 5.525], ["Ir", -1.197, 12.513, 5.764], ["Ir", 4.291, 1.291, 5.988], ["Ir", 3.519, 3.89, 6.156], ["Ir", 2.731, 6.515, 6.367], ["Ir", 1.944, 9.14, 6.61], ["Ir", 1.164, 11.709, 6.885], ["Ir", 1.933, 0.481, 7.12], ["Ir", 1.157, 3.075, 7.266], ["Ir", 0.385, 5.693, 7.429], ["Ir", -0.413, 8.343, 7.672], ["Ir", -1.19, 10.936, 7.963], ["Ir", 2.721, 13.45, 8.258], ["Ir", 3.509, 2.259, 8.373], ["Ir", 2.751, 4.875, 8.496], ["Ir", 1.944, 7.553, 8.726], ["Ir", 1.17, 10.129, 9.048], ["Ir", 0.369, 12.646, 9.448], ["Ir", 1.154, 1.46, 9.571], ["Ir", 0.374, 4.048, 9.635], ["Ir", -0.4, 6.702, 9.761], ["Ir", 3.521, 9.362, 10.125], ["Ir", 2.712, 11.817, 10.546], ["Ir", 3.504, 0.68, 10.623], ["Ir", 2.719, 3.303, 10.662], ["Ir", 1.91, 5.905, 10.724], ["Ir", 1.104, 8.533, 11.124], ["Ir", -0.438, 13.627, 11.93], ["Ir", 0.358, 2.514, 11.938], ["Ir", -0.429, 5.132, 11.955], ["Ir", 3.422, 7.642, 11.985], ["Ir", 0.309, 10.925, 12.14], ["Ir", 1.914, 5.859, 13.194], ["Ir", 2.726, 3.265, 13.226], ["Ir", 3.521, 0.659, 13.256], ["Ir", 2.719, 11.742, 13.303], ["Ir", 3.562, 9.258, 13.816], ["Ir", -0.389, 6.644, 14.154], ["Ir", 0.38, 3.996, 14.253], ["Ir", 1.17, 1.404, 14.311], ["Ir", 0.361, 12.581, 14.359], ["Ir", 1.207, 10.049, 14.726], ["Ir", 1.95, 7.496, 15.157], ["Ir", 2.763, 4.81, 15.405], ["Ir", 3.528, 2.201, 15.511], ["Ir", 2.733, 13.396, 15.622], ["Ir", -1.159, 10.881, 15.911], ["Ir", -0.38, 8.298, 16.201], ["Ir", 0.404, 5.632, 16.472], ["Ir", 1.182, 3.023, 16.611], ["Ir", 1.953, 0.421, 16.746], ["Ir", 1.185, 11.65, 16.981], ["Ir", 1.974, 9.09, 17.255], ["Ir", 2.756, 6.459, 17.52], ["Ir", 3.54, 3.821, 17.734], ["Ir", 4.313, 1.228, 17.881], ["Ir", -1.176, 12.454, 18.11], ["Ir", -0.389, 9.884, 18.347], ["Ir", 0.402, 7.279, 18.584], ["Ir", 1.191, 4.644, 18.817], ["Ir", 1.967, 2.041, 19.005], ["Ir", 1.177, 13.235, 19.194], ["Ir", 1.967, 10.675, 19.447], ["Ir", 2.752, 8.083, 19.673], ["Ir", 3.543, 5.471, 19.886], ["Ir", 4.328, 2.849, 20.103], ["Ir", 0.398, 0.267, 20.311], ["Ir", -0.385, 11.47, 20.538], ["Ir", 0.399, 8.877, 20.756], ["Ir", 1.189, 6.271, 20.985], ["Ir", 1.975, 3.667, 21.196], ["Ir", 2.755, 1.074, 21.411], ["Ir", 1.967, 12.269, 21.64], ["Ir", 2.755, 9.68, 21.852], ["Ir", 3.543, 7.081, 22.073], ["Ir", -0.379, 4.477, 22.293], ["Ir", 0.405, 1.883, 22.513], ["Ir", -0.383, 13.07, 22.737], ["Ir", 0.401, 10.48, 22.951], ["Ir", 1.191, 7.885, 23.168], ["Ir", 1.977, 5.284, 23.382], ["Ir", 2.761, 2.691, 23.604], ["Ir", 3.544, 0.101, 23.821], ["Ir", 2.759, 11.281, 24.049]], "upper_crystal": {"fills_the_heights_above_A": 24.156, "vectors_A": [[4.7091, 0.0, 0.0], [-1.5697, 13.7741, 0.0], [0.7849, -2.5938, 0.2191]], "atoms_A": [["Ir", -0.378, 9.853, 18.35]]}}, "notes_on_the_results": {"doubts": ["In PBEsol+SOC: the program didn't reach its target for the k-points."]}, "run_times": ["r²SCAN relaxation between two leads, in our DFT code (172 atoms): 31 s on one H200.", "r²SCAN transmission in our DFT code (244 atoms): 6,642 s on one H200.", "PBEsol transmission in our DFT code (244 atoms): 771 s on one H200.", "transmission in our DFT code, with no result as it passed its time limit: 7,204 s on one H200.", "LAK transmission in our DFT code, in which at least one calculation stopped for want of memory: 658 s on 32 vCPUs (AMD EPYC).", "LAK transmission in our DFT code (244 atoms): 343 s on one H200.", "PBEsol+SOC transmission in our DFT code (244 atoms): 6,932 s on one H200."]}